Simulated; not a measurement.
{"formula": "Cu3BSe4", "space_group": "I-42m", "property": "band gap", "method": {"name": "HSE06, without phonons or spin–orbit coupling", "program": "dft", "known_error": "In our tests HSE06 closed several narrow gaps, of up to 0.3 eV, and an optical one of 0.75 eV. A zero can also be false where the real crystal has a lower symmetry."}, "notes": ["The calculation keeps the crystal's symmetry, so it could miss a gap that needs orbitals or charges to order, or atoms to pair."], "values": {"band_gap_eV": 0.0}, "structure": {"cell": {"a": 5.294, "c": 10.583}, "sites": [["Cu", "2a", 0, 0, 0], ["Cu", "4d", 0, 0.5, 0.25], ["B", "2b", 0, 0, 0.5], ["Se", "8i", 0.2248, 0.2248, 0.3859]], "relaxed_in": "r²SCAN", "starting_structure": "a calculated one from the Alexandria database"}, "ground_state": {"method": "r²SCAN", "program": "dft", "energy_above_hull_meV_per_atom": 0, "band_gap_eV": 0.0, "magnetic_order": "none"}, "run_times": {"this_property": ["HSE06 single point with band energies (8 atoms, 5×5×5 k-mesh, bands at 6 k-points): 61 s on 16 vCPUs (AMD EPYC).", "HSE06 single point (8 atoms, 5×5×5 k-mesh): 39 s on 16 vCPUs (AMD EPYC).", "Together these used 27 vCPU-minutes."]}}